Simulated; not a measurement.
{"formula": "Y4Ni3FeO12", "space_group": "P-1", "property": "magnetic moments under pressure", "method": {"name": "r²SCAN+U (U = 2.4 eV on Ni and 2.5 eV on Fe), from cells of slightly less and more volume with the shape and atoms relaxed, at 0 K", "program": "dft", "known_error": "In our tests of r²SCAN on three strongly magnetic metals, the net moment's fall with pressure was within 12% of the measured one in two of them, but three times too small in YFe₂, and in 29 crystals whose d ln m/d ln V was 1 or more, another meta-GGA found no magnetic order in half, and typically differed by a factor of two in the rest."}, "notes": ["The remaining notes are on the crystal's structure and ground state.", "r²SCAN+U can choose the wrong magnetic order, or give one to a crystal that really has none."], "caution": "The crystal's structure or ground state is in some doubt; see the notes after the results.", "structure": {"cell": {"a": 5.605, "b": 5.188, "c": 7.441, "alpha": 90.13, "beta": 89.62, "gamma": 90.17}, "sites": [["Y", "2i", 0.0751, 0.5208, 0.2448], ["Y", "2i", 0.4194, 1.0193, 0.7553], ["Ni", "1a", 0, 0, 0], ["Ni", "1b", 0, 0, 0.5], ["Ni", "1e", 0.5, 0.5, 0], ["Fe", "1h", 0.5, 0.5, 0.5], ["O", "2i", 0.0297, 0.8958, 0.751], ["O", "2i", 0.1896, 0.3032, 0.9495], ["O", "2i", 0.3132, 0.8, 0.4483], ["O", "2i", 0.3111, 0.8026, 0.0511], ["O", "2i", 0.1947, 0.3059, 0.5534], ["O", "2i", 0.4702, 0.3977, 0.2499]], "relaxed_in": "r²SCAN+U (U = 2.4 eV on Ni and 2.5 eV on Fe)", "starting_structure": "a guess, made by putting other elements into another crystal's structure, and relaxing or resizing it with learned potentials"}, "values": {"log_moment_slope_with_log_volume": 0.42, "hydrostatic_bulk_modulus_GPa": 182}, "ground_state": {"method": "r²SCAN+U", "program": "dft", "energy_above_hull_meV_per_atom": 4, "magnetic_order": "ferromagnetic"}, "notes_on_the_results": {"notes": ["With 2% less and more volume (steps of 0.02 in ln V), and the shape and atoms relaxed, in the same magnetic order, the pressure changes by +3.81 and −3.47 GPa, which is a bulk modulus of 182 GPa. Each 1% of volume changes a by 0.41%, b by 0.33% and c by 0.26%, and the angles too.", "The integral of the spin density's size, which is 0.45 μB per atom, changes by −0.83% when squeezed and by +0.85% when stretched, so d ln m/d ln V is 0.42. The net moment doesn't change.", "The remaining notes are on the crystal's structure and ground state.", "The crystal's relaxation moved far from the starting structure.", "The crystal comes out as a metal with its U, which suits insulators: a U favours moments, and an order of charges or orbitals that would open a gap can be missed."]}, "run_times": {"this_property": ["r²SCAN+U relaxation in a fixed cell, 11 runs (20 atoms, 400 k-points, spin-polarised): from 1.8 min (4 steps) to 6.8 min (6 steps) on 16 vCPUs, summing to 42 min."]}}